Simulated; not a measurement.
{"formula": "CrF4", "space_group": "P2_1/c", "property": "electric field gradients and quadrupole couplings", "method": {"name": "r²SCAN+U+rVV10 (U = 1 eV on Cr)", "program": "dft", "known_error": "In our tests on 74 crystals, none a known magnet or with a U, 83 quadrupole couplings lay typically 10% from the measured ones, but small ones can be far off, and in four salts with nearly degenerate d orbitals Fe's Mössbauer splittings were mostly 1.6 to 3 times too large."}, "notes": ["The gradients are for atoms at rest. Vzz is the tensor's principal value of largest size. A coupling is the size of eQVzz/h, for the isotope's tabulated quadrupole moment Q (Stone, IAEA, INDC(NDS)-0833, 2021). A site's number counts its element's sites in the structure's order.", "The gradients are those of the magnetic state, whose order, uneven filling of the orbitals or slight distortion can give a site a gradient or an asymmetry that the structure's symmetry forbids. Where it makes a site's atoms differ, the largest is given. An NQR line leaves out the hyperfine field of that order, which would split it.", "The remaining notes are on the crystal's structure and ground state.", "In our tests on five chlorides and bromides, the gap in r²SCAN with a U was up to 1.5 eV too narrow. We have tested no fluoride, whose gap may be several eV too narrow.", "r²SCAN+U+rVV10 can choose the wrong magnetic order, or give one to a crystal that really has none."], "caution": "The crystal's structure or ground state is in some doubt; see the notes after the results.", "values": {"sites": {"Cr": {"Vzz_1e21_V_per_m2": 12.3, "asymmetry": 0.45, "Vzz_axis": "towards a neighbouring F", "isotope": "53Cr", "quadrupole_coupling_size_MHz": 44.7, "highest_NQR_line_MHz": 23.1}, "F1": {"Vzz_1e21_V_per_m2": 14.2, "asymmetry": 0.28}, "F2": {"Vzz_1e21_V_per_m2": -9.89, "asymmetry": 0.35}}}, "structure": {"cell": {"a": 5.166, "b": 4.771, "c": 5.232, "beta": 116.81}, "sites": [["Cr", "2a", 0, 0, 0], ["F", "4e", 0.1148, 0.1883, 0.358], ["F", "4e", 0.3451, 0.6396, 0.6249]], "relaxed_in": "r²SCAN+U+rVV10 (U = 1 eV on Cr)", "starting_structure": "a calculated one from the Open Quantum Materials Database"}, "ground_state": {"method": "r²SCAN+U+rVV10", "program": "dft", "energy_above_hull_meV_per_atom": 40, "magnetic_order": "ferromagnetic", "kind_of_order_is_decided_in_this_method": false}, "notes_on_the_results": {"notes": ["By Löwdin's projections, Cr's d orbitals hold 3.94 electrons, and dxy + dx²−y² − (dxz + dyz)/2 − dz² is +0.34, with z along the axis of Vzz. These counts move charge from anions to cations, so they compare only between sites with like neighbours, and to about 0.03 electron. A positive imbalance makes Vzz more positive, but uneven p orbitals, which aren't counted, often outweigh it.", "The remaining notes are on the crystal's structure and ground state.", "The crystal lies 40 meV per atom above another structure of this formula, a measured one (COD 1535142) in space group C2/c.", "The magnetic order is undecided, since the lowest states are too close to rank with confidence.", "The gap depends on the order: in r²SCAN+U+rVV10 and on the same k-points, another state, with opposed spins and no net moment, has a gap that is 0.10 eV wider.", "The electrons with a U may settle in several states, and this is the lowest that a search found in this cell."]}, "run_times": {"this_property": ["r²SCAN+U+rVV10 single point with electric field gradients (10 atoms, 336 k-points, spin-polarised): 22 s on 16 vCPUs (Intel Xeon).", "r²SCAN+U+rVV10 single point (10 atoms, 336 k-points, spin-polarised): 34 s on 16 vCPUs (Intel Xeon).", "Together these used 15 vCPU-minutes."]}}